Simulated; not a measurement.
{"step": "SiH3N(CH3)2* → N(CH3)2* + SiH3*", "covered_by": "Me-amd*, 5 in the cell, or 3.2 a nm²", "abbreviations": {"Me-amd": "N,N'-dimethylacetamidinate, C4H9N2"}, "face": "CoSi(100)", "about": "Part of a network of reactions for the thermal atomic layer deposition of CoSi on itself. The slab was cut from the crystal at rev-vdW-DF2's lattice (a = 4.419 Å), and is 7.5 Å thick, with its lowest 50% of atoms held and Co and Si outermost. In rev-vdW-DF2 it had the lowest surface energy, by only 1 to 3%, of 29 endings of 6 low-index faces that aren't polar, each in its smallest cell, at chemical potentials midway between those of the film's equilibria with its two neighbouring solids. In rev-vdW-DF2's tests of this slab with Cl, CO and an adatom, a finer k-mesh than the energies' moved an energy of adsorption by up to 0.008 eV (0.5%), a wider cell (where the site was the same) by 0.005 eV (0.3%), and more held layers by 0.01 eV (0.7%), where the percentages are of those energies' mean size. The clean slab has no moment in rev-vdW-DF2, but r²SCAN+rVV10 has a magnetic state that is 20 meV an atom lower, which isn't used.", "method": "Plane-wave PAW DFT in our DFT code. rev-vdW-DF2 made the structures and vibrations, from starts that learned potentials proposed, and r²SCAN+rVV10, optB88-vdW and RPBE are single points on those structures. optB88-vdW is close kin to rev-vdW-DF2, so their agreement shows little. RPBE has no dispersion, so it binds large fragments too weakly, to the slab and to each other. A star marks what is adsorbed. Energies are electronic, with no zero-point energy unless they say so. PET-MAD ran with D3 dispersion. The slab is Co64Si64, with its lowest 64 atoms held, in a cell of 1.56 nm² by 27.5 Å, with a dipole correction. Its k-mesh is 2×2 shifted for structures and 2×2 shifted for energies, which are extrapolated from a Gaussian smearing of 0.2 eV. Each energy had a search for lower electronic states. rev-vdW-DF2's also tested for a magnet, and the other methods have spin only where it found one. In a bond or a structure the slab's atoms are marked (s) and the layer's (l), and z is from the slab's highest atom under the layer alone. Atoms count as bonded within 1.22 times the sum of their covalent radii plus 0.1 Å, and hollows of different stacking aren't told apart. Wavenumbers are with the slab held still, so by the reduced mass the stretch of a bond to one of its atoms is too low, by up to about half where that atom is much the lighter. The layer is held still too, so the stretch of a heavy atom's bond to one of its light atoms can be several times too low. The layer's copies are spectators, and whatever the equation names is added to them. Every structure has that same count, which stay whole on the slab but are arranged anew, and its energy is taken against the layer alone, as its own search arranged it, which needn't be the lowest way. What is added can squeeze the spectators into the rest of a small cell, which can cost more than on a wide face at this coverage. Only a metal atom that is added, bare or in a complex, may bond to spectators, and not if one of its ligands is their like. Any other bond to one counts as another species, and so as another step. Whether such a layer would form, or last at a process's temperature, isn't tested here. Each reactant and product is at its lowest found, in a cell of its own with the whole layer. But SiH3N(CH3)2* was sought by landing the free molecule, so a lower form may lie behind a barrier. A path may pass through such a form, and the values still count from the given one.", "the_layer_alone_in_rev-vdW-DF2": {"copies_by_their_bonds": {"N to 1 Co; N to 1 Si": 5}}, "search": "The learned potential PET-MAD began 18 scans and 40 guesses with the bonds half made, tried tops in 112 further arrangements of the spectators, and refined the lowest. DFT tried 3 of its lowest paths, and a lower one may exist. Moves between sites, of the spectators too, are taken to be faster than the step.", "known_errors": ["Against 15 barriers of small molecules on Ru, Rh, Ir and NiAl, derived from measurements (three are those of functionals that match molecular beams, one of them RPBE), the mean absolute error was 0.41 eV (46% of the mean size) in rev-vdW-DF2, 0.50 (55%) in r²SCAN+rVV10, 0.35 (39%) in optB88-vdW and 0.16 (18%) in RPBE. On average rev-vdW-DF2 put the 7 from the gas 0.56 eV (77%) too low, the 5 splittings on the surface 0.29 eV (31%) too low and the 3 recombinations 0.28 eV (22%) too high. In rev-vdW-DF2, 29 differences between them of over 0.2 eV (0.87 on average) were 58% off, and 86% had the right sign. So rev-vdW-DF2 missed our pass mark (0.2 eV and 25%, with differences under 50% off and 85% right in sign). RPBE met it. Trends between faces are barely tested. No measured case had a halogen, a precursor or a large ligand, or was on Mo or a silicide.", "That check is of clean faces. Among spectators only two values were checked, water's binding among O on Ru and CO's barrier to burning among O on Rh (with 0.44 of a layer, against the measured 0.5), and the mean absolute error was 0.18 eV (20% of the mean size) in rev-vdW-DF2, 0.33 (37%) in r²SCAN+rVV10, 0.18 (21%) in optB88-vdW and 0.27 (30%) in RPBE. These are too few for a pass.", "A lower arrangement may exist. A fragment that is no step's reactant has seldom had such a start.", "Of 161 random states and tops on covered faces, a search twice as long from another seed found one lower by over 0.1 eV for 29 (18%), by 1.12 eV at most, and only a higher one for 25. It found one for 1 of the 2 that had none.", "In 14 random cases with no spin in the narrower cells, VASP's r²SCAN+rVV10 gave the saddles' heights over their two ends within 0.008 eV of this program's on average (1.0% of their mean size), and 0.04 eV at worst."], "outcome": "On the lowest proposed path DFT couldn't converge this step's saddle, so the barrier is only an estimate, which may be too high or too low. The top is no stationary point: DFT relaxed it with its reacting coordinates held where PET-MAD's path was highest, and with springs on any other bond within the adsorbate that was about to part. ", "top_above_the_reactants_eV": {"clean": {"r²SCAN+rVV10": 1.12, "RPBE": 1.05}}, "top_above_the_free_molecule_eV": {"clean": {"r²SCAN+rVV10": -1.23, "optB88-vdW": -0.94, "RPBE": 0.24}}, "in_rev-vdW-DF2": {"apart": {"SiH3N(CH3)2*": "Si to 1 Co and 1 Si; H to 1 Co", "SiH3*": "Si to 1 Co"}, "at_the_top": {"bonds_to_the_slab_Å": {"Si10–Co(s)": [2.31], "Si10–Si(s)": [2.38], "H12–Co(s)": [1.62]}, "own_bonds_Å": {"C1–N5": 1.43, "N5–C6": 1.43, "Si10–H11": 1.46, "Si10–H12": 1.63, "Si10–H13": 1.49}, "bader_charge_e": -0.34, "bader_charges_e": {"C1": 0.34, "N5": -0.92, "C6": 0.34, "Si10": 1.9}, "work_function_eV": {"the_layer_alone": 2.56, "with_it": 3.19}, "moment_of_the_cell_μB": 0.36, "wavenumbers_cm-1": "99i 61 75 109 149 158 172 214 266 278 319 439 479 519 618 693 906 932 1022 1028 1038 1132 1151 1164 1358 1379 1401 1413 1420 1434 1594 2170 2333 2711 2712 2738 2751 2931 2955", "to_the_nearest_spectators_Å": ["H11–H(l) 1.73", "H12–H(l) 2.00", "H11–H(l) 2.27"]}}, "notes": ["Some of the clean face's values are from a cell of another width.", "In RPBE the reactant lies above the free molecule at this structure, so barriers and rates from that state mean little there."], "doubts": ["Some of these results are doubtful; see the notes after them."], "notes_on_the_results": {"doubts": ["On PET-MAD 12 of 56 starts of SiH3N(CH3)2* broke up, so it may split where it reaches the slab, as most of those starts put it in a ready hole in the layer. Its state is only the lowest that stayed whole.", "In rev-vdW-DF2 2 of 5 starts of SiH3N(CH3)2* on the clean face didn't stay as they were. The lowest of those became SiH2N(CH3)2* + H*, 0.10 eV below the given state, which may be short-lived.", "On PET-MAD 37 of 112 starts of SiH3N(CH3)2* on the clean face broke up, so it may split as it lands. Its state is only the lowest that stayed whole.", "The top has a moment, but r²SCAN+rVV10 would make the whole slab a magnet. So that method ran without spin, and its energy includes rev-vdW-DF2's change with spin, of -0.02 eV."]}, "run_times": ["a search for a fragment's layers with the learned potential PET-MAD (248 atoms): 10,028 s on 16 vCPUs (AMD EPYC).", "anneals by molecular dynamics, and relaxations with a learned potential, and not DFT (203 atoms): 44 s on one shared H100.", "relaxations with a learned potential, and not DFT (203 atoms): 2 s on one shared H100.", "rev-vdW-DF2 relaxation of a slab in our DFT code, 4 runs (203 atoms): 464 to 829 s each on 16 vCPUs (AMD EPYC).", "rev-vdW-DF2 single point on a slab in our DFT code, with a search for lower electronic states, 4 runs (203 to 216 atoms): 80 to 4,615 s each on 16 vCPUs (AMD EPYC, Intel Xeon).", "a search for a fragment's poses with the learned potential PET-MAD (141 atoms): 1,476 s on 16 vCPUs (AMD EPYC).", "a search for a step's saddles with the learned potential PET-MAD, 2 runs (141 to 216 atoms): 2,743 to 7,670 s each on 16 vCPUs (Intel Xeon).", "a search for a fragment's poses among spectators with the learned potential PET-MAD (216 atoms): 2,743 s on 16 vCPUs (AMD EPYC).", "rev-vdW-DF2 search for a saddle and its ends in our DFT code, with the learned potential PET-MAD choosing the steps (216 atoms): 9,030 s on 16 vCPUs (AMD EPYC).", "r²SCAN+rVV10 single point on a slab in our DFT code, with a search for lower electronic states, 2 runs (203 to 216 atoms): 314 to 444 s each on 16 vCPUs (AMD EPYC, Intel Xeon).", "optB88-vdW single point on a slab in our DFT code, with a search for lower electronic states, 2 runs (203 to 216 atoms): 118 to 2,431 s each on 16 vCPUs (AMD EPYC, Intel Xeon).", "RPBE single point on a slab in our DFT code, with a search for lower electronic states, 2 runs (203 to 216 atoms): 82 to 2,414 s each on 16 vCPUs (AMD EPYC, Intel Xeon).", "rev-vdW-DF2 force constants of an adsorbate by finite differences in our DFT code, 3 runs (216 atoms): 821 to 1,929 s each on 16 vCPUs (AMD EPYC, Intel Xeon)."]}